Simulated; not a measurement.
{"formula": "Ba2Au4SnSb3", "space_group": "P-4m2", "property": "Mössbauer parameters", "of": {"nucleus": "119Sn"}, "method": {"name": "r²SCAN+rVV10", "program": "dft", "known_error": "In our tests its isomer shifts missed 27 measured ones by 0.12 mm/s on average, and its splittings were typically a quarter off, and too large for tin(II)."}, "notes": ["The parameters are for atoms at rest. Velocities are for the γ ray of 23.87 keV. The splitting has the sign of eQVzz, for the excited level's tabulated quadrupole moment Q of −132 mb (Stone, IAEA, INDC(NDS)-0833, 2021).", "The isomer shift is against CaSnO₃ or SnO₂, from the density at the nucleus by a straight line that is fitted to the measured shifts of 27 sites. How well it ranks similar crystals hasn't been tested.", "Spin–orbit coupling is left out, which can move the gradients at and beside Au, Sn and Sb. In our tests it moved some heavy elements' by next to nothing, and Bi's in Bi₂Se₃ by over half."], "values": {"sites": {"Sn": {"isomer_shift_mm_per_s": 2.38, "quadrupole_splitting_mm_per_s": 1.48, "Vzz_1e21_V_per_m2": -17.8, "asymmetry": 0, "Vzz_axis": "along c"}}}, "structure": {"cell": {"a": 4.869, "c": 11.051}, "sites": [["Ba", "2g", 0, 0.5, 0.2389], ["Au", "1a", 0, 0, 0], ["Au", "1b", 0.5, 0.5, 0], ["Au", "2g", 0, 0.5, 0.6282], ["Sn", "1c", 0.5, 0.5, 0.5], ["Sb", "1d", 0, 0, 0.5], ["Sb", "2g", 0, 0.5, 0.8733]], "relaxed_in": "r²SCAN+rVV10", "starting_structure": "a calculated one from the Alexandria database"}, "ground_state": {"method": "r²SCAN+rVV10", "program": "dft", "energy_above_hull_meV_per_atom": 7, "magnetic_order": "none"}, "notes_on_the_results": {"notes": ["By Löwdin's projections, Sn's valence shell holds 1.62 s and 2.75 p electrons, of which the p orbital along the axis of Vzz holds 1.09 electrons, and the two across it 0.83 each on average. These counts move charge from anions to cations, so they compare only between sites with like neighbours, and to about 0.03 electron. In our tests such counts followed large changes of a gradient, but not always those of about 10%. In a few test crystals an s electron was worth about +3.6 mm/s of shift, and a p electron −0.4."]}, "run_times": {"this_property": ["r²SCAN+rVV10 single point with electric field gradients, 2 runs (10 atoms): 20 s (726 k-points) and 33 s (1,440 k-points) on 16 vCPUs (AMD EPYC).", "r²SCAN+rVV10 single point (10 atoms, 384 k-points): 50 s on 4 vCPUs (AMD EPYC).", "Together these used 17 vCPU-minutes."]}}